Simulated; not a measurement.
{"formula": "TaNiP", "space_group": "Pnma", "property": "relaxed structure and formation energy", "method": {"name": "r²SCAN", "program": "dft", "known_error": "On compounds other than oxides and halides in our tests, it missed measured formation enthalpies by 0.06 eV per atom and volumes by 1.6% on average. Its competing phases and elements may have used any of our builds. Put on one zero, their energies agreed within 0.13 meV per atom in nine of ten, but about one magnetic run in fifty ended in another state."}, "notes": ["A learned potential took the relaxation's first steps, and DFT finished it. No distortion of lower symmetry was looked for, except any that an order of spins or orbitals brings, so the crystal may be unstable against one.", "The values with spin–orbit coupling rest on a further run, with no atom moved. All the others leave it out.", "The hull is built from a list of measured and predicted phases of these elements, in the same method. Most of those were relaxed by a learned potential and then loosely by DFT, which in a few left the potential's cell as it was.", "In our tests the cohesive energies of 22 transition metals missed by 0.4 eV per atom on average, and a compound carries its elements' errors in proportion.", "The states at the Fermi level are averaged over about 0.1 eV.", "The formation energy is relative to bcc Ta, ferromagnetic fcc Ni and black P (measured enthalpies usually start from red P or else from white P, which lies higher).", "Our list of phases has no other structure of this formula, so none was compared."], "values": {"formation_energy_eV_per_atom": -0.81, "energy_above_hull_meV_per_atom": 0, "cohesive_energy_eV_per_atom": 6.14, "band_gap_eV": 0.0, "states_at_fermi_level_per_eV_per_atom": 0.13, "unenhanced_sommerfeld_coefficient_mJ_per_K2_per_mol_of_atoms": 0.32, "density_g_per_cm3": 11.76, "volume_Å3_per_atom": 12.74, "magnetic_order": "none", "formation_energy_with_spin_orbit_eV_per_atom": -0.808, "band_gap_with_spin_orbit_eV": 0.0, "states_at_fermi_level_with_spin_orbit_per_eV_per_atom": 0.12, "dimensions_of_bonding": 3, "is_polar": false, "nearest_neighbours_Å": {"Ni–P": 2.26, "Ta–P": 2.59}, "neighbours": {"Ta": "5 P (3 at 2.59 and 2 at 2.61 Å), 6 Ni at 2.76 to 2.96 Å and 4 Ta (2 at 2.95 and 2 at 3.27 Å)", "Ni": "4 P (1 at 2.26, 2 at 2.27 and 1 at 2.32 Å), 2 Ni at 2.74 Å and 6 Ta at 2.76 to 2.96 Å [NiP₄ tetrahedron, angles 101 to 120°]", "P": "4 Ni (1 at 2.26, 2 at 2.27 and 1 at 2.32 Å) and 5 Ta (3 at 2.59 and 2 at 2.61 Å)"}, "lowest_mixture_of_other_formulas": [{"formula": "Ta5Ni4P4", "space_group": "I4/m", "share_of_atoms": 0.722, "formation_energy_eV_per_atom": -0.843, "structure_is_from": "the Materials Project"}, {"formula": "Ni2P", "space_group": "Fm-3m", "share_of_atoms": 0.167, "formation_energy_eV_per_atom": -0.524, "structure_is_from": "Alexandria"}, {"formula": "TaP", "space_group": "I4_1md", "share_of_atoms": 0.111, "formation_energy_eV_per_atom": -1.028, "structure_is_from": "the Materials Project"}], "energy_above_that_mixture_meV_per_atom": 0}, "structure": {"cell": {"a": 6.085, "b": 3.559, "c": 7.059}, "sites": [["Ta", "4c", 0.021, 0.25, 0.1656], ["Ni", "4c", 0.1512, 0.25, 0.5698], ["P", "4c", 0.2841, 0.25, 0.8777]], "relaxed_in": "r²SCAN", "before_relaxation": {"source": "a calculated one from the Materials Project", "space_group": "Pnma", "cell": {"a": 6.088, "b": 3.559, "c": 7.068}, "sites": [["Ta", "4c", 0.0214, 0.25, 0.1652], ["Ni", "4c", 0.1506, 0.25, 0.5699], ["P", "4c", 0.2839, 0.25, 0.8772]]}}, "notes_on_the_results": {"notes": ["Through its 5 P, Ta shares edges with 6 Ta and 6 Ni, and corners with 8 Ta (Ta–P–Ta 137°) and 8 Ni. Through its 4 P, Ni shares edges with 6 Ta and 2 Ni, and corners with 8 Ta and 8 Ni (Ni–P–Ni 103 to 128°).", "The Ni₂P in the mixture lies 33 meV per atom below a measured form, which is in space group P-62m (COD 1537576).", "The relaxed crystal is itself among the listed phases, one from the Materials Project, and the Materials Project or the COD lists a sample in its space group.", "No lower state came from starting with parallel spins.", "It has no gap, as the valence and conduction bands overlap, by at least 0.42 eV.", "With spin–orbit coupling it has no gap, as the valence and conduction bands overlap by at least 0.27 eV. Without it there is none, as they overlap by at least 0.42 eV. The two overlaps come from different k-points, so a change in them needn't all be the coupling's."]}, "run_times": {"relaxation_and_ground_state": ["r²SCAN single point, 5 runs (12 atoms): from 7 s (60 k-points, spin-polarised) to 37 s (224 k-points, light settings) on 4 vCPUs, summing to 91 s.", "r²SCAN relaxation (12 atoms, 270 k-points, 6 steps): 4 s on one H100 GPU.", "r²SCAN single point with band energies, 3 runs (12 atoms, 320 k-points): from 22 s (bands at 49 k-points) to 30 s (bands at 25 k-points) on 4 vCPUs, summing to 76 s.", "r²SCAN single point with band energies (12 atoms, 320 k-points, bands at 765 k-points): 14 s on 16 vCPUs (AMD EPYC).", "r²SCAN single point with density of states (12 atoms, 128 k-points, 1,024-point k-mesh for the density of states): 12 s on 4 vCPUs (AMD EPYC 9R45).", "r²SCAN+SOC single point with density of states (12 atoms, 128 k-points, 1,024-point k-mesh for the density of states): 4 s on one H100 GPU.", "r²SCAN+SOC single point with band energies (12 atoms, 128 k-points, bands at 16 k-points): 30 s on 4 vCPUs (Intel Xeon Platinum 8488C).", "Together these used 18 vCPU-minutes and 7 s of an H100."]}}